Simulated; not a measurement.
{"series": "On amorphous AlF₃, one Al atom takes one C₂H₅ after another", "what_changes": "their number", "about": "These values are gathered from the members' own records, and the series may have further members that aren't given here. A pair of members is compared in the methods that have both. The methods disagree on it if two put it in opposite orders, each by more than any stated margin, and it's otherwise too close to tell if one is within that margin. Signs are counted likewise. A percentage is null where the mean size is within the margin. Agreement between methods doesn't show that they're right.", "quantities": [{"quantity": "the energy for the atom to leave with its ligands, in eV", "methods_and_checks": ["A model of a step in thermal atomic layer etching. Materials and reagents are varied systematically, so this pair needn't be a known or workable etch. Each value is the energy of its equation's right side less the left, so a large positive one is a very unfavourable step. What isn't in square brackets is a gas. Each gas is the one written molecule, though some would condense or form dimers, as those of Al and Ga do strongly. Plane-wave PAW DFT, with no zero-point terms. Learned potentials proposed the structures, r²SCAN+rVV10 converged them, and any other method is a single point on those. RPBE has no dispersion term, so can put a state that dispersion binds, as it does a large adsorbed molecule, far too high. This sort missed our check against the temperatures at which chlorosilanes and TiCl₄ begin to etch fluoride powders, which tests only an order. Over 17 cases, the energy of an atom's whole removal from one flat face in r²SCAN+rVV10 put 28 of 38 like pairs (74%) in the measured order, where the mark was 75% and chance gives 50%. Those cases rest on seven slabs, and no other ligand or sort of surface was tested. With two or more ligands on the atom, one search alone can miss a far lower form. "], "members": [{"member": "1", "note": "[Al with 1 C₂H₅] → [vacancy] + AlF₂(C₂H₅). Its own record lists a doubt.", "r²SCAN+rVV10": 4.25, "HSE06-D3(BJ)": 3.82, "rev-vdW-DF2": 3.58, "RPBE": 2.22, "ωB97M-V": 4.08}, {"member": "2", "note": "No reliable value was found."}, {"member": "3", "note": "[Al with 3 C₂H₅] → [vacancy] + Al(C₂H₅)₃. With 3 C₂H₅, a ligand is mainly bonded to a neighbouring Al atom. By a learned potential, the surface with 3 C₂H₅ on its Al atom and 3 F fewer is metastable by about 0.8 eV. Its own record lists a doubt.", "r²SCAN+rVV10": 2.49, "HSE06-D3(BJ)": 2.12, "rev-vdW-DF2": 1.85, "ωB97M-V": 2.39}]}, {"quantity": "the energy of the whole removal from this site, in eV", "methods_and_checks": ["A model of a step in thermal atomic layer etching. Materials and reagents are varied systematically, so this pair needn't be a known or workable etch. Each value is the energy of its equation's right side less the left, so a large positive one is a very unfavourable step. What isn't in square brackets is a gas. Each gas is the one written molecule, though some would condense or form dimers, as those of Al and Ga do strongly. Plane-wave PAW DFT, with no zero-point terms. Learned potentials proposed the structures, r²SCAN+rVV10 converged them, and any other method is a single point on those. RPBE has no dispersion term, so can put a state that dispersion binds, as it does a large adsorbed molecule, far too high. This sort missed our check against the temperatures at which chlorosilanes and TiCl₄ begin to etch fluoride powders, which tests only an order. Over 17 cases, the energy of an atom's whole removal from one flat face in r²SCAN+rVV10 put 28 of 38 like pairs (74%) in the measured order, where the mark was 75% and chance gives 50%. Those cases rest on seven slabs, and no other ligand or sort of surface was tested. With two or more ligands on the atom, one search alone can miss a far lower form. "], "members": [{"member": "1", "note": "[surface] + C₂H₆ → [vacancy] + AlF₂(C₂H₅) + HF. Its own record lists a doubt.", "r²SCAN+rVV10": 6.26, "HSE06-D3(BJ)": 5.66, "rev-vdW-DF2": 5.44, "RPBE": 4.17, "ωB97M-V": 5.99}, {"member": "2", "note": "[surface] + 2 C₂H₆ → [vacancy] + AlF(C₂H₅)₂ + 2 HF. Its own record lists a doubt.", "r²SCAN+rVV10": 8.4, "HSE06-D3(BJ)": 7.67, "rev-vdW-DF2": 7.5, "RPBE": 6.22, "ωB97M-V": 8.08}, {"member": "3", "note": "[surface] + 3 C₂H₆ → [vacancy] + Al(C₂H₅)₃ + 3 HF. Its own record lists a doubt.", "r²SCAN+rVV10": 10.66, "HSE06-D3(BJ)": 9.8, "rev-vdW-DF2": 9.68, "RPBE": 8.42, "ωB97M-V": 10.28}], "agreement": {"margin": 0.03, "all methods but RPBE": {"on_each_member's_sign": {"agree": 3, "disagree": 0}, "on_each_pair's_order": {"agree": 3, "disagree": 0}}, "all methods": {"on_each_member's_sign": {"agree": 3, "disagree": 0}, "on_each_pair's_order": {"agree": 3, "disagree": 0}}, "HSE06-D3(BJ) against r²SCAN+rVV10": {"on_each_member's_sign": {"agree": 3, "disagree": 0}, "on_each_pair's_order": {"agree": 3, "disagree": 0}, "mean_difference": -0.73, "mean_absolute_difference_as_percent_of_the_mean_size": 8.6, "mean_absolute_difference_in_changes_between_members_as_percent_of_their_mean_size": 5.9}, "rev-vdW-DF2 against r²SCAN+rVV10": {"on_each_member's_sign": {"agree": 3, "disagree": 0}, "on_each_pair's_order": {"agree": 3, "disagree": 0}, "mean_difference": -0.9, "mean_absolute_difference_as_percent_of_the_mean_size": 10.7, "mean_absolute_difference_in_changes_between_members_as_percent_of_their_mean_size": 3.6}, "ωB97M-V against r²SCAN+rVV10": {"on_each_member's_sign": {"agree": 3, "disagree": 0}, "on_each_pair's_order": {"agree": 3, "disagree": 0}, "mean_difference": -0.323, "mean_absolute_difference_as_percent_of_the_mean_size": 3.8, "mean_absolute_difference_in_changes_between_members_as_percent_of_their_mean_size": 2.5}, "RPBE against r²SCAN+rVV10": {"on_each_member's_sign": {"agree": 3, "disagree": 0}, "on_each_pair's_order": {"agree": 3, "disagree": 0}, "mean_difference": -2.17, "mean_absolute_difference_as_percent_of_the_mean_size": 25.7, "mean_absolute_difference_in_changes_between_members_as_percent_of_their_mean_size": 3.4}}}, {"quantity": "the energy of the whole removal from this site by that reagent, in eV", "methods_and_checks": ["A model of a step in thermal atomic layer etching. Materials and reagents are varied systematically, so this pair needn't be a known or workable etch. Each value is the energy of its equation's right side less the left, so a large positive one is a very unfavourable step. What isn't in square brackets is a gas. Each gas is the one written molecule, though some would condense or form dimers, as those of Al and Ga do strongly. Plane-wave PAW DFT, with no zero-point terms. Learned potentials proposed the structures, r²SCAN+rVV10 converged them, and any other method is a single point on those. RPBE has no dispersion term, so can put a state that dispersion binds, as it does a large adsorbed molecule, far too high. This sort missed our check against the temperatures at which chlorosilanes and TiCl₄ begin to etch fluoride powders, which tests only an order. Over 17 cases, the energy of an atom's whole removal from one flat face in r²SCAN+rVV10 put 28 of 38 like pairs (74%) in the measured order, where the mark was 75% and chance gives 50%. Those cases rest on seven slabs, and no other ligand or sort of surface was tested. With two or more ligands on the atom, one search alone can miss a far lower form. "], "members": [{"member": "1", "note": "[surface] + Zn(C₂H₅)₂ → [vacancy] + AlF₂(C₂H₅) + ZnF(C₂H₅). Its own record lists a doubt.", "r²SCAN+rVV10": 4.94, "HSE06-D3(BJ)": 4.44, "rev-vdW-DF2": 4.18, "RPBE": 2.89, "ωB97M-V": 4.73}, {"member": "2", "note": "[surface] + 2 Zn(C₂H₅)₂ → [vacancy] + AlF(C₂H₅)₂ + 2 ZnF(C₂H₅). Its own record lists a doubt.", "r²SCAN+rVV10": 5.76, "HSE06-D3(BJ)": 5.24, "rev-vdW-DF2": 4.96, "RPBE": 3.66, "ωB97M-V": 5.55}, {"member": "3", "note": "[surface] + 3 Zn(C₂H₅)₂ → [vacancy] + Al(C₂H₅)₃ + 3 ZnF(C₂H₅). Its own record lists a doubt.", "r²SCAN+rVV10": 6.7, "HSE06-D3(BJ)": 6.15, "rev-vdW-DF2": 5.88, "RPBE": 4.58, "ωB97M-V": 6.49}], "agreement": {"margin": 0.03, "all methods but RPBE": {"on_each_member's_sign": {"agree": 3, "disagree": 0}, "on_each_pair's_order": {"agree": 3, "disagree": 0}}, "all methods": {"on_each_member's_sign": {"agree": 3, "disagree": 0}, "on_each_pair's_order": {"agree": 3, "disagree": 0}}, "HSE06-D3(BJ) against r²SCAN+rVV10": {"on_each_member's_sign": {"agree": 3, "disagree": 0}, "on_each_pair's_order": {"agree": 3, "disagree": 0}, "mean_difference": -0.523, "mean_absolute_difference_as_percent_of_the_mean_size": 9.0, "mean_absolute_difference_in_changes_between_members_as_percent_of_their_mean_size": 2.8}, "rev-vdW-DF2 against r²SCAN+rVV10": {"on_each_member's_sign": {"agree": 3, "disagree": 0}, "on_each_pair's_order": {"agree": 3, "disagree": 0}, "mean_difference": -0.793, "mean_absolute_difference_as_percent_of_the_mean_size": 13.7, "mean_absolute_difference_in_changes_between_members_as_percent_of_their_mean_size": 3.4}, "ωB97M-V against r²SCAN+rVV10": {"on_each_member's_sign": {"agree": 3, "disagree": 0}, "on_each_pair's_order": {"agree": 3, "disagree": 0}, "mean_difference": -0.21, "mean_absolute_difference_as_percent_of_the_mean_size": 3.6, "mean_absolute_difference_in_changes_between_members_as_percent_of_their_mean_size": 0.0}, "RPBE against r²SCAN+rVV10": {"on_each_member's_sign": {"agree": 3, "disagree": 0}, "on_each_pair's_order": {"agree": 3, "disagree": 0}, "mean_difference": -2.09, "mean_absolute_difference_as_percent_of_the_mean_size": 36.0, "mean_absolute_difference_in_changes_between_members_as_percent_of_their_mean_size": 4.0}}}]}